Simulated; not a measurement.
{"formula": "CsPbHoCl6", "space_group": "P312", "property": "Bader charges", "method": {"name": "r²SCAN+rVV10, with Bader's analysis of the density", "program": "our DFT code", "known_error": "In our tests on ten compounds of lanthanides with 4f in the core, our DFT code's charge on the lanthanide was 0.03 to 0.08 e higher than VASP's, and no other element's differed by more."}, "notes": ["A Bader charge is not an oxidation state: in a salt it's usually smaller, and in an alloy it also counts how the atoms share the space.", "Our own script averages the atoms' charges, and gives any maximum of the density on a bond between two like atoms of a non-metal or metalloid to those atoms.", "The values leave out spin–orbit coupling.", "The remaining notes are on the crystal's structure and ground state.", "Ho is calculated as trivalent, with its 4f electrons held in the core, so their moment and levels are left out. Its PAW file is pslibrary's, regenerated with an added f projector that was set by agreement with VASP.", "The gap in r²SCAN+rVV10 is usually too narrow, but the 4f levels that are left out, above all Pr's and Tb's, can really lie inside a wide gap, and make the real one narrower still.", "With spin–orbit coupling a gap in r²SCAN+rVV10 is usually too narrow, so it needn't be nearer the real one than the gap without.", "The ground state's values with spin–orbit coupling are our DFT code's without it, plus the changes that VASP finds in r²SCAN, since our DFT code can't add it with our PAW files that hold 4f electrons in the core."], "caution": "The crystal's structure or ground state is in some doubt; see the notes after the results.", "values": {"mean_charges_e": {"Cs": 0.9, "Pb": 1.35, "Ho": 2.13, "Cl": -0.73}, "mean_basin_volumes_Å3": {"Cs": 39.8, "Pb": 24.5, "Ho": 14.7, "Cl": 36.1}}, "structure": {"cell": {"a": 7.29, "c": 7.123}, "sites": [["Cs", "1a", 0, 0, 0], ["Pb", "1d", "1/3", "2/3", 0.5], ["Ho", "1f", "2/3", "1/3", 0.5], ["Cl", "6l", 0.3922, 0.0263, 0.7161]], "relaxed_in": "r²SCAN+rVV10", "starting_structure": "a calculated one from the Alexandria database"}, "ground_state": {"method": "r²SCAN+rVV10", "program": "our DFT code", "energy_above_hull_meV_per_atom": 59, "magnetic_order_without_4f_moments": "none"}, "notes_on_the_results": {"notes": ["The basins leave out 10% of the cell, where the density is under 0.001 electrons per bohr³.", "The remaining notes are on the crystal's structure and ground state.", "The ground state's band edges weren't searched for again with spin–orbit coupling, so its gap with that may be too wide."]}, "run_times": {"this_property": ["Our DFT code, r²SCAN+rVV10 single point with Bader charges (9 atoms, 150 k-points): 48 s on 4 vCPUs (Intel Xeon)."]}}